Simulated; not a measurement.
{"formula": "RbLi(BH4)2", "space_group": "Cmc2_1", "property": "band gap", "method": {"name": "HSE06, without phonons or spin–orbit coupling, but for the values that name the coupling", "program": "dft"}, "notes": ["HSE06's band edges were sought on its k-mesh, at points where the ground state's bands lie at or near their edges, and where its own levels pointed to a narrower gap. So a place that symmetry doesn't fix is usually taken from those bands, and is only rough.", "Coordinates of k are in the reciprocal axes of the conventional cell."], "caution": "The crystal's structure or ground state is in some doubt; see the notes after the results.", "structure": {"cell": {"a": 4.5, "b": 14.2, "c": 7.838}, "sites": [["Rb", "4a", 0, 0.1269, 0], ["Li", "4a", 0, 0.3961, 0.0558], ["B", "4a", 0, 0.1881, 0.5843], ["B", "4a", 0, 0.4845, 0.7778], ["H", "4a", 0, 0.102, 0.5759], ["H", "4a", 0, 0.2218, 0.4412], ["H", "4a", 0, 0.4306, 0.3028], ["H", "4a", 0, 0.4692, 0.6246], ["H", "8b", 0.2191, 0.2133, 0.6648], ["H", "8b", 0.2239, 0.4505, 0.839]], "relaxed_in": "r²SCAN", "starting_structure": "a calculated one from the Materials Cloud three-dimensional crystals database, as copied in the data set Massive Atomic Diversity"}, "values": {"band_gap_eV": 7.1, "gap_type": "indirect", "valence_top_at": "near k = (0.5, 0, 0)", "conduction_bottom_at": "zone-boundary point k = (0, 1, 0)", "least_direct_gap_eV": 7.29, "least_direct_gap_at": "zone-boundary point k = (0, 1, 0)", "band_gap_with_spin_orbit_eV": 7.1}, "ground_state": {"method": "r²SCAN", "program": "dft", "energy_above_hull_meV_per_atom": 9, "band_gap_eV": 6.31, "magnetic_order": "none"}, "notes_on_the_results": {"notes": ["Spin–orbit coupling doesn't change the gap in r²SCAN on this structure, and so is taken not to change HSE06's.", "The remaining notes are on the crystal's structure and ground state.", "The crystal lies 9 meV per atom above another structure of this formula, one built by analogy with a form of KLiB₂H₈, in space group Pnma."], "on_the_method": {"known_error": "In our tests on 19 crystals other than halides to which it gave over 6 eV, HSE06 missed the measured gap, mostly an edge of absorption, by 0.65 eV on average, and was usually too narrow."}}, "run_times": {"this_property": ["HSE06 single point with band energies (24 atoms, 32 k-points, bands at 1 k-point): 15 s on 16 vCPUs (AMD EPYC).", "r²SCAN+SOC single point with band energies (24 atoms, 45 k-points, with a search for the band edges over many further k-points): 23 s on 16 vCPUs (AMD EPYC).", "Together these used 10 vCPU-minutes.", "Of these, the runs added for a study of the band edges with spin–orbit coupling (methods run: r²SCAN+SOC) used 6.1 vCPU-minutes.", "A calculation may also rest on runs that weren't added for it."]}}